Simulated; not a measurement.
{"formula": "Mg5Ga2Sn", "space_group": "I4/mcm", "property": "orbital make-up of the electronic states", "method": {"name": "r²SCAN, with Löwdin's projections of the states", "program": "our DFT code", "known_error": "In our tests on 61 crystals, our DFT code and VASP agreed within 0.05 eV on a centre and 1 point on a share nine times in ten, but another choice of orbitals often changes a share by 10 to 60% of itself, and typically moves a centre by 0.1 eV, or by 0.3 for an early metal's d and 0.7 for a metal's p."}, "notes": ["Our DFT code projects the states on free atoms' orbitals, made orthogonal by Löwdin's method, and our own script averages over energy, so counts and shares are approximate.", "A shell's centre is the mean energy of the middle 80% of its filled states, over all its element's atoms, and its marks are the means around their 10% and 90% points. Its count includes its share of the bonds, so a formally empty shell has one too.", "Energies are from the Fermi level, and states are counted down to −17 eV. A shell may have gaps between its marks, so its centre is a mean and needn't be a level. Weight in a distant band can pull a mark far out, and the centre too.", "Densities of states are of both spins, and are converged to about 5%, except beside narrow peaks and in dips. Those at the Fermi level are averaged over about 0.1 eV, so beside a steep edge they take in its tail.", "The rest of the states lies in shells that aren't named, such as most elements' outer s, or in no orbital, as between the atoms. Most metals' empty p shells aren't projected on, so their neighbours' counts and shares take in part of that weight.", "These states are calculated without spin–orbit coupling, which would split Sn 5p."], "values": {"filled_shells": {"Ga 4s": {"electrons_per_atom": 1.6, "centre_eV": -6.38, "lower_mark_eV": -9.0, "upper_mark_eV": -2.0}, "Ga 4p": {"electrons_per_atom": 3.4, "centre_eV": -2.71, "lower_mark_eV": -6.3, "upper_mark_eV": -0.5}, "Sn 5s": {"electrons_per_atom": 1.8, "centre_eV": -7.7, "lower_mark_eV": -8.9, "upper_mark_eV": -3.3}, "Sn 5p": {"electrons_per_atom": 4.1, "centre_eV": -2.72, "lower_mark_eV": -4.8, "upper_mark_eV": -0.9}}, "states_at_the_fermi_level_per_eV_per_atom": 0.37, "mean_states_per_eV_per_atom_in_ranges_from_the_fermi_level": {"−1.5 to 0 eV": 0.36, "−0.3 to 0 eV": 0.33, "0 to 0.3 eV": 0.37, "0 to 1.5 eV": 0.35}, "shares_at_the_fermi_level_percent": {"Ga 4p": 49, "Sn 5p": 14, "Ga 4s": 5, "Sn 5s": 1, "the rest": 31}, "states_at_the_fermi_level_per_eV_per_atom_of_its_element": {"Ga 4s": 0.07, "Ga 4p": 0.73, "Sn 5s": 0.041, "Sn 5p": 0.42}}, "structure": {"cell": {"a": 7.097, "c": 13.596}, "sites": [["Mg", "4c", 0, 0, 0], ["Mg", "16l", 0.1701, 0.6701, 0.14], ["Ga", "8h", 0.3733, 0.8733, 0], ["Sn", "4a", 0, 0, 0.25]], "relaxed_in": "r²SCAN", "starting_structure": "a calculated one from the Alexandria database"}, "ground_state": {"method": "r²SCAN", "program": "our DFT code", "energy_above_hull_meV_per_atom": 60, "magnetic_order": "none"}, "notes_on_the_results": {"notes": ["Within 1.5 eV of the Fermi level the density of states, per eV and atom and averaged over about 0.1 eV, is highest (0.51) at +0.55 eV. It stays above half of that from −1.68 to +1.28 eV, which reaches beyond those 1.5 eV. Within 1.5 eV of the Fermi level it is lowest (0.15) at +1.45 eV."]}, "run_times": {"this_property": ["Our DFT code, r²SCAN single point with density of states (16 atoms, 6×6×6 k-mesh, 11×11×11 k-mesh for the density of states): 34 s on 16 vCPUs (AMD EPYC)."]}}